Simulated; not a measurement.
{"formula": "Ba3U2O4N3", "space_group": "Immm", "property": "band gap", "method": {"name": "HSE06, without phonons or spin–orbit coupling", "program": "dft", "known_error": "We have no test on such magnets, and in our tests on four magnetic dioxides of actinides HSE06 missed the measured gap by 0.3 eV on average."}, "notes": ["Whether the gap is direct is judged in the zone of the magnetic cell, which is twice as large as the crystal's primitive cell and folds its bands.", "HSE06 with spin–orbit coupling isn't set up here for magnets.", "Spin–orbit coupling, which is left out, splits a partly filled f shell, and may change this gap markedly.", "The remaining notes are on the crystal's structure and ground state.", "A partly filled 5f shell has several states in r²SCAN, and a calculation can end in one that is up to 0.1 eV per atom above the lowest, with another gap and another ranking of the magnetic orders. In our tests, r²SCAN's volumes for metals with moments on uranium ran from 4% too small to 7% too large. In our tests against measurement, r²SCAN bound U₂N₃ too strongly, by 0.12 to 0.15 eV per atom, though it had UN's formation energy right.", "DFT can miss strong correlation in the 5f bands of uranium, so the real states at the Fermi level may be quite different.", "Without a U, r²SCAN can turn an insulating oxide or halide with moments into a metal.", "r²SCAN can give a metal moments that are too large, or that the real one lacks, and can choose the wrong order."], "caution": "Some of these results are doubtful; see the notes after them.", "structure": {"cell": {"a": 4.286, "b": 4.444, "c": 22.119}, "sites": [["Ba", "2a", 0, 0, 0], ["Ba", "4i", 0, 0, 0.1861], ["U", "4i", 0, 0, 0.4029], ["O", "4i", 0, 0, 0.3052], ["O", "4j", 0.5, 0, 0.1002], ["N", "2c", 0.5, 0.5, 0], ["N", "4j", 0.5, 0, 0.4007]], "relaxed_in": "r²SCAN", "starting_structure": "a calculated one from the Alexandria database"}, "values": {"band_gap_eV": 2.28, "gap_type": "indirect", "least_direct_gap_eV": 2.32, "band_gap_with_spin_orbit_eV": null, "sizes_of_the_largest_moments_within_atomic_spheres_μB": {"U": 0.88}}, "ground_state": {"method": "r²SCAN", "program": "dft", "energy_above_hull_meV_per_atom": 21, "band_gap_eV": 0.0, "band_gap_with_spin_orbit_eV": 0.0, "magnetic_order": "antiferromagnetic"}, "notes_on_the_results": {"notes": ["HSE06's run for the gap ends with other moments than the ground state's: the net moment per formula unit goes from 0.00 to 1.00 μB.", "The structure was relaxed as a metal's, since r²SCAN leaves it no gap.", "The remaining notes are on the crystal's structure and ground state.", "The ground state's moments on uranium are the spins alone, without the orbital moments that spin–orbit coupling brings. The real moments on uranium, and their order, may be quite different, and in many such metals they vanish."]}, "run_times": {"this_property": ["HSE06 single point with band energies, 2 runs (24 atoms, 36 k-points, spin-polarised): 33 min (bands at 5 k-points) and 36 min (bands at 11 k-points) on 16 vCPUs (Intel Xeon).", "HSE06 single point with band energies (24 atoms, 36 k-points, bands at 11 k-points, spin-polarised): 14 min on 32 vCPUs (Intel Xeon).", "PBEsol+U single point, 6 runs (24 atoms, 10 k-points, spin-polarised): 24 s to 1.8 min each on 4 vCPUs (Intel Xeon), summing to 6.6 min.", "PBEsol+U search for the lowest filling of the orbitals (24 atoms, 10 k-points, spin-polarised, light settings): 4.4 min on 4 vCPUs (Intel Xeon).", "Together these used 27 vCPU-hours."]}}